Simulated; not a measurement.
{"reaction": "[TeO(C₂O₄)(OH)₃]⁻ + H₂O ⇌ [TeO(C₂O₄)(OH)₄]²⁻ + H⁺", "what": "Loss of a proton from Te(VI) with 1 × oxalate, at a net charge of −1", "ligand": {"name": "oxalate", "as_a_neutral_molecule": "C₂H₂O₄", "SMILES_without_its_movable_protons,_and_with_its_donors_numbered": "[O-:1]C(=[O:2])C([O-:3])=[O:4]"}, "about": "An equilibrium in water at 25 °C and infinite dilution, of the sort that decides what wet etches, cleans and polishes dissolve and keep in solution. A complex here has one central atom, and is given in its lowest form found, with whatever number of bound waters that has. Ions and ligands are crossed to fill series, so many of these species would really precipitate, polymerise or react further, or form too slowly to be seen, and none of that is considered.", "series": ["Loss of a proton from M(VI) with 1 × oxalate, at a net charge of −1", "Loss of a proton from Te(VI) with 1 × L, at a net charge of −1", "Loss of a proton from Te(VI) with n × oxalate, at a net charge of −1", "Loss of a proton from Te(VI) with 1 × oxalate, at a net charge of q"], "method": {"solvent": "There are two models of the water, both inside a continuum. The fuller one gives each solute 12 explicit outer waters, beyond any that are bound to its centre. The other has no outer waters. The continuum has no hydrogen bonds, and hydrates small or highly charged ions too weakly, so without outer waters a reaction that neutralises charge is often too favourable by many powers of ten.", "structures": "The learned potential OrbMol-v2, with a cheap continuum and corrections from DFT, searched the number of bound waters, the donors, the protons' places, the shape and the conformation. The lowest forms were then relaxed in B3LYP-D4 by PySCF, in C-PCM water with SMD's radii, with def2-SVP on H to F, def2-TZVP on heavier atoms (less the main groups' f functions), and diffuse functions on N, chalcogens and halogens. They were ranked by their free energy in ωB97M-V, the main method, less 8 kJ/mol for each bound water, which is our estimate of its gain from outer waters. The lowest was given outer waters, as were any close second and any likely form with one or two more bound waters, which may last only among outer ones. The lowest of those was then taken, by that method and the potential's vibrations, or by DFT's own where those were in doubt. It's used in every method. The model with no outer waters uses the form from which that cluster was begun, which needn't be its own lowest. Except under its clusters, a species is described below as it is with no outer waters.", "outer_waters": "The learned potential searched about 250 arrangements of the outer waters on that form, and B3LYP-D4 relaxed the whole of the likeliest cluster in which the solute keeps its protons and ligands. Its vibrations are from one-sided differences of DFT's forces, less the potential's estimate of their anharmonic error. A solute X has the chemical potential of X(H₂O)₁₂, less that of (H₂O)₁₂ at a twelfth of the liquid's concentration. One minimum so stands for the liquid's many arrangements. Bound waters may come off as it relaxes, which leaves more than 12 outer ones, and those further ones are subtracted at water's own chemical potential. The solute's conformation isn't searched again among the waters, so it may keep an inner hydrogen bond that they would really open. A free ligand, or an ion with only water's ligands, usually has the mean of two or three independent searches. Any CCSD(T) value with outer waters is ωB97M-V's, plus what CCSD(T) changes in the reaction without them, in which each proton is for this counted as H₃O⁺ less H₂O. There is none if a species has another form among the waters.", "free_energies": "All methods share the terms for nuclear motion: a rigid rotor with B3LYP-D4's unscaled harmonic vibrations, from differences of its forces, with Grimme's free-rotor entropy for modes under about 100 cm⁻¹. Small imaginary wavenumbers, which waters' nearly free turns often give, count as real. The terms include the spin's multiplicity and the symmetry number, which for a complex and its clusters is that of its donors on the nearest ideal polyhedron, halved if it's chiral and its ligand isn't. A linear complex has the whole molecule's, if that is larger. Other forms, conformers and orbital degeneracy aren't counted. Solutes are at 1 mol/L, and water is the pure liquid.", "energies": "Final energies are single points by PySCF, in the def2-TZVPD basis with density fitting, in SMD's continuum of water at 25 °C, with SMD18's radii for Br and I and at least 2 Å for each metal. Elements past Kr have def2's scalar-relativistic core potentials, and there is no other relativity, no spin–orbit coupling and no counterpoise correction. The second continuum is C-PCM, with 1.2 times the van der Waals radii (1.32 Å for H, and at least 2.4 Å for metals) and no surface tensions. The values in a vacuum are on the same structures. There most ions with two or more negative charges don't bind their last electrons, which only the basis holds in. CCSD(T) is a composite estimate of its basis limit in a vacuum, with ωB97M-V's solvation energy added: Hartree–Fock in quadruple zeta, MP2's correlation extrapolated from triple and quadruple zeta (both by PySCF), and Psi4's DLPNO-CCSD(T) less its local MP2 in triple zeta, with its normal cut-offs, but for a tight one on pairs and looser ones on triples. The bases are jun-cc-pV(n+d)Z for H, B to F and Al to Cl, cc-pwCVnZ for the d block, and aug-cc-pwCVnZ less its highest diffuse shell for the heavier p block, with core potentials from Cu on. The d block's outer cores and the heavier p block's d shells are correlated, and other cores are frozen. On 14 small reactions of ours, the local approximation was 0.014 eV (0.6% of their mean size) from canonical CCSD(T) on average, and at most 0.04 eV (3%), and bound every complex a little too weakly.", "water": "With outer waters, a water molecule's chemical potential is the step from (H₂O)₁₂ to (H₂O)₁₃, by the means of about 16 searches of each. Without them, it's that of one molecule in the continuum, at 55.34 mol/L.", "protons": "With outer waters, the proton's chemical potential is calculated, as the step from (H₂O)₁₂ to H⁺(H₂O)₁₂. Without them it isn't calculated: its hydration free energy is −1112.5 kJ/mol, which Tissandier and colleagues derived from measurements (as given by Kelly, Cramer and Truhlar, J. Phys. Chem. B 111, 408).", "properties": "Charges, spins and Wiberg's bond orders are of ωB97M-V's orbitals in SMD, in intrinsic atomic orbitals that are built on the free atoms' Hartree–Fock orbitals. The frontier levels are that calculation's too, where the lowest empty one is often a diffuse state, and the dipole is about the centre of mass.", "tests": "Of 464 species that were searched again with twice the starts, 13 came out over 14 kJ/mol lower with outer waters, which is 2.5 powers of ten in a constant, and 13 as much higher. The largest fall was 25 kJ/mol. Of 925 searches of outer waters on ions that had several, 1 ended over 25 kJ/mol above their middle one, or the lower of two. Such a stray is left out, but wouldn't be noticed in a complex with a ligand, which nearly always has only one. In 189 reactions with no outer waters, ωB97M-V/def2-QZVPPD was 2.9 kJ/mol from the main method on average (4.2% of their free energies' mean size). In 189 reactions with no outer waters, ωB97M-V by Psi4 was 0.9 kJ/mol from the main method on average (1.3% of their free energies' mean size).", "runs": "The runs below include those on rival forms, whose warnings needn't apply to the forms that are used."}, "results": [{"model": "with 12 outer waters", "equation": "[TeO(C₂O₄)(OH)₃]⁻ + H₂O ⇌ [TeO(C₂O₄)(OH)₄]²⁻ + H⁺", "known_error": "Against 183 pKa values of complexes and oxoacids that were measured, or follow from measured constants, ωB97M-V's values with 12 outer waters were 1.6 powers of ten off on average (26% of their mean size), with a mean error of −0.3. The other methods' average misses were: PBE0-D3(BJ) 2.2, r²SCAN-D4 2.6, CCSD(T) 2.1 (on 81). Between like-charged cases that differ only in the ion or the ligand, the 1548 changes were off by 55% of their measured mean size, and 90% of the 1221 of a power of ten or more had the right sign. Within one oxidation state, the 563 changes were off by 80% of their measured mean size, and 85% of the 362 of a power of ten or more had the right sign. The check of ωB97M-V, whose marks were 2 powers of ten, 50% and 85%, was missed. For the 29 with this case's charges, the mean error was +0.0, with a standard deviation of 1.6. For the 2 with this ion, the mean error was −0.5. Too few have this ligand to give an error for those.", "scatter": "Independent searches of one solute's outer waters scatter by about 6 kJ/mol, which here is a standard deviation of about 1.4 in the value.", "pKa": {"ωB97M-V": 5.2, "PBE0-D3(BJ)": 5.6, "r²SCAN-D4": 4.9, "CCSD(T)": 6.8}, "agreement": "The 4 methods agree in sign, and span 1.9, or 37% of ωB97M-V's value. They share the structures and the model of the water, whose errors aren't in that spread."}, {"model": "with no outer waters", "equation": "[TeO(C₂O₄)(OH)₃]⁻ + H₂O ⇌ [TeO(C₂O₄)(OH)₄]²⁻ + H⁺", "known_error": "Against 184 pKa values of complexes and oxoacids that were measured, or follow from measured constants, ωB97M-V's values with no outer waters were 3.7 powers of ten off on average (61% of their mean size), with a mean error of −1.6. The other methods' average misses were: PBE0-D3(BJ) 3.7, r²SCAN-D4 3.6, LC-ωPBE-D3(BJ) 3.8, CCSD(T) 4.3 (on 98). Between like-charged cases that differ only in the ion or the ligand, the 1583 changes were off by 91% of their measured mean size, and 87% of the 1256 of a power of ten or more had the right sign. Within one oxidation state, the 564 changes were off by 118% of their measured mean size, and 85% of the 363 of a power of ten or more had the right sign. The check of ωB97M-V, whose marks were 2 powers of ten, 50% and 85%, was missed. For the 29 with this case's charges, the mean error was +2.8, with a standard deviation of 2.9. For the 2 with this ion, the mean error was +1.6. Too few have this ligand to give an error for those.", "pKa": {"ωB97M-V": 7.6, "PBE0-D3(BJ)": 10.0, "r²SCAN-D4": 8.6, "LC-ωPBE-D3(BJ)": 10.6, "CCSD(T)": 10.9}, "agreement": "The 5 methods agree in sign, and span 3.3, or 43% of ωB97M-V's value. They share the structures and the model of the water, whose errors aren't in that spread.", "in_another_continuum": {"ωB97M-V in C-PCM": 9.8}}], "free_energy's_parts_kJ_per_mol": {"ωB97M-V energy in a vacuum": 1689.0, "ωB97M-V SMD solvation": -515.8, "the protons' cited hydration": -1112.5, "B3LYP-D4 nuclear motion, with spin and symmetry": -17.1, "total with no outer waters": 43.6, "ωB97M-V change to the model with outer waters": -13.9, "total with 12 outer waters": 29.7}, "species": [{"species": "[TeO(C₂O₄)(OH)₃]⁻", "spin": "singlet", "coordination_number": 6, "shape": "distorted octahedral", "opposite_each_other": ["O and carboxyl O of C₂O₄", "OH and OH", "OH and carboxyl O of C₂O₄"], "bonds_to_the_centre": [{"donor": "carboxyl O of C₂O₄", "B3LYP-D4_lengths_Å": [2.099, 2.119], "ωB97M-V_bond_orders": [0.41, 0.39]}, {"donor": "O", "B3LYP-D4_lengths_Å": [1.837], "ωB97M-V_bond_orders": [0.99]}, {"donor": "OH", "B3LYP-D4_lengths_Å": [1.96, 1.976, 1.984], "ωB97M-V_bond_orders": [0.62, 0.61, 0.6]}], "ωB97M-V_charges_e": {"Te": 2.78, "C₂O₄": -1.29, "O": -1.1, "OH, on average": -0.47}, "most_positive_proton": {"on": "O", "ωB97M-V_charge_e": 0.42, "B3LYP-D4_bond_length_Å": 0.976}, "ωB97M-V_levels_eV": {"highest filled": -10.585, "lowest empty": -0.659}, "ωB97M-V_dipole_D": 7.85, "ωB97M-V_SMD_solvation_energy_kJ_per_mol": -264.3, "CCSD_T1_diagnostic": 0.0175, "B3LYP-D4_zero_point_energy_kJ_per_mol": 182.2, "symmetry_number": 1, "searched": {"relaxations by the learned potential": 660, "constitutions ranked by DFT": 50, "forms that DFT began to relax": 9}, "other_forms": [{"form": "[Te(C₂O₄)(OH)₅]⁻", "spin": "singlet", "shape": "octahedral", "donors": {"carboxyl O of C₂O₄": 1, "OH": 5}, "free_energy_above_it_with_no_outer_waters_kJ_per_mol": {"ωB97M-V": 14.9, "PBE0-D3(BJ)": 13.5, "r²SCAN-D4": 12.3, "LC-ωPBE-D3(BJ)": 14.5}}], "B3LYP-D4_harmonic_wavenumbers_cm⁻¹": "76 80 145 159 178 203 211 233 244 250 265 268 278 283 302 353 481 541 552 570 581 601 760 783 840 894 1018 1027 1042 1246 1332 1747 1767 3714 3715 3720", "B3LYP-D4_atoms_Å": "Te 0.000 0.000 0.000; O -0.694 2.893 -2.845; C -0.257 2.117 -2.019; O -0.978 1.218 -1.403; C 1.246 2.128 -1.612; O 1.563 1.242 -0.709; O 2.027 2.911 -2.117; O 1.119 -0.897 1.149; O -1.769 -0.784 0.313; O -0.542 1.476 1.196; O 0.261 -1.121 -1.616; H -1.889 -1.550 -0.279; H -0.077 1.359 2.046; H 0.919 -1.809 -1.398", "forms_compared_with_outer_waters": {"about": "Each is from its own search, and as DFT left it. Their free energies are by ωB97M-V and the learned potential's vibrations, and are unsure by about 10 kJ/mol. ", "forms": [{"form": "[TeO(C₂O₄)(OH)₃]⁻", "spin": "singlet", "shape": "octahedral", "donors": {"carboxyl O of C₂O₄": 2, "O": 1, "OH": 3}, "free_energy_kJ_per_mol": 0}, {"form": "[Te(C₂O₄)(OH)₅]⁻", "spin": "singlet", "shape": "octahedral", "donors": {"carboxyl O of C₂O₄": 1, "OH": 5}, "free_energy_kJ_per_mol": 10}]}, "its_clusters_with_outer_waters": [{"hydrogen_bonds_given_to_the_outer_waters": 3, "hydrogen_bonds_taken_from_them": 6, "ωB97M-V_charge_on_them_e": -0.1, "B3LYP-D4_bonds_to_the_centre_Å": {"carboxyl O of C₂O₄": [2.099, 2.112], "O": [1.857], "OH": [1.94, 1.952, 1.961]}, "ωB97M-V_chemical_potential_less_that_with_no_outer_waters_kJ_per_mol": -10.6}], "the_first_cluster's_B3LYP-D4_atoms_Å": "Te 0.000 0.000 0.000; O -2.299 2.549 -2.272; C -1.439 1.932 -1.668; O -1.673 0.880 -0.942; C 0.055 2.372 -1.720; O 0.861 1.623 -1.015; O 0.405 3.336 -2.370; O 1.642 -0.554 0.667; O -1.257 -1.232 0.815; O -0.399 1.329 1.385; O 0.050 -1.000 -1.675; H -0.963 -2.195 0.680; H -0.396 0.898 2.301; H 0.931 -1.486 -1.788; O -0.283 0.357 3.835; H -0.882 -0.398 3.943; H 0.629 -0.028 3.787; O 2.208 -3.164 0.605; H 2.683 -3.298 1.456; H 1.989 -2.195 0.621; O 3.686 1.797 2.746; H 2.923 2.370 2.497; H 3.968 1.411 1.890; O 2.235 -0.532 3.284; H 2.808 0.272 3.290; H 1.945 -0.570 2.334; O 4.095 0.409 0.255; H 4.647 -0.314 0.591; H 3.161 0.084 0.372; O -2.111 4.903 -3.853; H -3.042 5.047 -4.078; H -2.115 4.095 -3.299; O -0.451 -3.722 0.584; H -0.665 -4.097 -0.284; H 0.539 -3.634 0.593; O 3.449 -3.016 3.119; H 3.055 -2.124 3.283; H 3.087 -3.582 3.817; O 1.511 3.292 1.870; H 1.095 3.849 2.545; H 0.829 2.618 1.644; O -3.237 -0.492 2.630; H -2.963 0.367 2.984; H -2.530 -0.724 1.989; O 2.288 -2.332 -2.135; H 2.968 -1.623 -2.256; H 2.504 -2.761 -1.284; O 4.003 -0.211 -2.445; H 4.131 0.077 -1.509; H 4.891 -0.422 -2.769"}, {"species": "[TeO(C₂O₄)(OH)₄]²⁻", "spin": "singlet", "coordination_number": 6, "shape": "octahedral", "opposite_each_other": ["O and OH", "OH and OH", "OH and carboxyl O of C₂O₄"], "bonds_to_the_centre": [{"donor": "carboxyl O of C₂O₄", "B3LYP-D4_lengths_Å": [2.149], "ωB97M-V_bond_orders": [0.35]}, {"donor": "O", "B3LYP-D4_lengths_Å": [1.857], "ωB97M-V_bond_orders": [0.93]}, {"donor": "OH", "B3LYP-D4_lengths_Å": [1.955, 1.982, 1.995, 1.998], "ωB97M-V_bond_orders": [0.64, 0.58, 0.57, 0.56]}], "ωB97M-V_charges_e": {"Te": 2.78, "C₂O₄": -1.59, "OH, on average": -0.51, "O": -1.13}, "most_positive_proton": {"on": "O", "ωB97M-V_charge_e": 0.408, "B3LYP-D4_bond_length_Å": 0.974}, "ωB97M-V_levels_eV": {"highest filled": -9.573, "lowest empty": -0.129}, "ωB97M-V_dipole_D": 13.03, "ωB97M-V_SMD_solvation_energy_kJ_per_mol": -811.0, "CCSD_T1_diagnostic": 0.0174, "B3LYP-D4_zero_point_energy_kJ_per_mol": 215.5, "symmetry_number": 1, "searched": {"relaxations by the learned potential": 220, "constitutions ranked by DFT": 20, "forms that DFT began to relax": 9}, "other_forms": [{"form": "[TeO₂(C₂O₄)(OH)₂]²⁻", "spin": "singlet", "shape": "octahedral", "donors": {"carboxyl O of C₂O₄": 2, "O": 2, "OH": 2}, "free_energy_above_it_with_no_outer_waters_kJ_per_mol": {"ωB97M-V": 2.4, "PBE0-D3(BJ)": 2.6, "r²SCAN-D4": 4.4, "LC-ωPBE-D3(BJ)": 2.1}}], "B3LYP-D4_harmonic_wavenumbers_cm⁻¹": "40 55 92 115 164 182 201 213 218 230 246 247 261 262 273 290 305 332 364 457 519 540 553 597 716 725 737 765 851 899 990 998 1019 1268 1315 1432 1626 1668 3055 3737 3738 3741", "B3LYP-D4_atoms_Å": "Te 0.000 0.000 0.000; O 0.777 1.920 0.574; C 0.622 2.721 1.593; O 1.391 3.663 1.777; C -0.578 2.541 2.566; O -0.317 2.590 3.783; O -1.719 2.426 2.036; O -1.789 0.787 -0.016; O -0.346 -0.406 1.926; O 1.728 -0.679 0.001; O 0.115 0.745 -1.848; O -0.931 -1.636 -0.620; H -1.844 1.463 0.726; H 0.486 -0.730 2.313; H 0.997 0.527 -2.197; H -0.261 -2.320 -0.796", "its_clusters_with_outer_waters": [{"hydrogen_bonds_given_to_the_outer_waters": 3, "hydrogen_bonds_taken_from_them": 11, "ωB97M-V_charge_on_them_e": -0.5, "B3LYP-D4_bonds_to_the_centre_Å": {"carboxyl O of C₂O₄": [2.153], "O": [1.883], "OH": [1.957, 1.96, 1.968, 1.985]}, "ωB97M-V_chemical_potential_less_that_with_no_outer_waters_kJ_per_mol": -22.5}], "the_first_cluster's_B3LYP-D4_atoms_Å": "Te 0.000 0.000 0.000; O 0.915 1.927 0.292; C 0.699 2.943 1.066; O 1.518 3.864 1.143; C -0.607 3.053 1.894; O -0.467 3.294 3.113; O -1.690 2.944 1.264; O -1.734 0.849 -0.337; O -0.482 -0.013 1.896; O 1.705 -0.769 0.224; O 0.312 0.401 -1.919; O -0.942 -1.681 -0.395; H -1.796 1.692 0.197; H 0.325 -0.031 2.499; H 1.227 0.120 -2.171; H -0.305 -2.435 -0.282; O -2.330 2.698 5.047; H -2.002 1.884 5.457; H -1.653 2.926 4.364; O -3.963 2.248 2.764; H -3.214 2.509 2.185; H -3.569 2.325 3.658; O 3.833 2.786 2.466; H 3.219 3.235 1.856; H 3.808 1.842 2.184; O 2.902 -0.601 -2.186; H 2.638 -0.715 -1.236; H 3.569 0.102 -2.180; O -1.980 -2.001 -2.958; H -1.230 -2.013 -3.572; H -1.570 -1.892 -2.069; O 1.521 -0.037 3.661; H 1.579 0.876 4.037; H 2.342 -0.110 3.126; O -3.090 0.595 -2.781; H -2.639 0.794 -1.935; H -2.765 -0.309 -2.983; O 1.841 2.594 4.458; H 2.586 2.725 3.829; H 1.053 2.938 3.978; O -0.412 2.917 -2.815; H -0.147 2.033 -2.475; H -1.334 2.795 -3.086; O 1.158 -3.420 0.043; H 1.521 -3.783 -0.780; H 1.565 -2.521 0.131; O 3.607 0.104 1.819; H 4.349 -0.510 1.717; H 2.911 -0.185 1.161; O 1.380 6.045 2.896; H 1.392 5.269 2.295; H 2.119 6.594 2.598"}], "run_times": ["a search by a learned potential (OrbMol-v2, with a cheap continuum), with single points by B3LYP-D4 in C-PCM water in PySCF (20 atoms): 191 s on 16 vCPUs (AMD EPYC).", "relaxation of the likeliest forms by B3LYP-D4 in C-PCM water, in PySCF, 2 runs (16 to 17 atoms): 671 to 816 s each on 8 vCPUs (AMD EPYC, Intel Xeon).", "a search by a learned potential (OrbMol-v2, with a cheap continuum), with single points and forces by B3LYP-D4 in C-PCM water in PySCF, 3 runs (16 to 20 atoms): 274 to 332 s each on 16 vCPUs (AMD EPYC, Intel Xeon).", "a search by a learned potential (OrbMol-v2, with a cheap continuum), with single points by B3LYP-D4 in C-PCM water in PySCF (3 atoms): 18 s on 8 vCPUs (AMD EPYC).", "relaxation of the likeliest forms by B3LYP-D4 in C-PCM water, in PySCF (3 atoms): 17 s on 4 vCPUs (AMD EPYC).", "vibrations by B3LYP-D4 in C-PCM water, in PySCF (3 atoms): 5 s on 4 vCPUs (AMD EPYC).", "def2-TZVPD single points in PySCF, in four functionals in SMD water, and in ωB97M-V also in C-PCM and a vacuum, 9 runs (3 to 17 atoms): 11 to 724 s each on 4 vCPUs (AMD EPYC).", "vibrations by B3LYP-D4 in C-PCM water, in PySCF, 4 runs (13 to 17 atoms): 185 to 499 s each on 16 vCPUs (AMD EPYC, Intel Xeon).", "a search of outer waters by a learned potential (OrbMol-v2, with a cheap continuum), 3 runs (50 to 53 atoms): 685 to 1,105 s each on 32 vCPUs (AMD EPYC, Intel Xeon).", "relaxation with outer waters by B3LYP-D4 in C-PCM water, in PySCF, 3 runs (50 to 53 atoms): 1,215 to 1,828 s each on 16 vCPUs (AMD EPYC, Intel Xeon).", "def2-TZVPD single points in PySCF, in three functionals in SMD water, 3 runs (50 to 53 atoms): 696 to 1,350 s each on 32 vCPUs (AMD EPYC).", "vibrations with outer waters by B3LYP-D4 in C-PCM water, in PySCF, 4 runs (50 to 52 atoms): 2,266 to 3,083 s each on 32 vCPUs (AMD EPYC, Intel Xeon)."]}